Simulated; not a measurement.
{"formula": "Mg3RhZn", "space_group": "Pmmn", "property": "relaxed structure and formation energy", "method": {"name": "r²SCAN", "program": "dft", "known_error": "On alloys and other crystals with few anions or none in our tests, it missed measured formation enthalpies by 0.05 eV per atom and volumes by 1.5% on average. Its competing phases and elements may have used any of our builds. Put on one zero, their energies agreed within 0.13 meV per atom in nine of ten, but about one magnetic run in fifty ended in another state."}, "notes": ["A learned potential took the relaxation's first steps, and DFT finished it. No distortion of lower symmetry was looked for, except any that an order of spins or orbitals brings, so the crystal may be unstable against one.", "The hull is built from a list of measured and predicted phases of these elements, in the same method. Most of those were relaxed by a learned potential and then loosely by DFT, which in a few left the potential's cell as it was.", "In our tests the cohesive energies of 22 transition metals missed by 0.4 eV per atom on average, and a compound carries its elements' errors in proportion.", "The states at the Fermi level are averaged over about 0.1 eV.", "A label such as Mg1 counts that element's sites, in the structure's order.", "The formation energy is relative to hcp Mg, fcc Rh and hcp Zn.", "Our list of phases has no other structure of this formula, so none was compared."], "structure": {"origin_choice": 2, "cell": {"a": 4.334, "b": 7.649, "c": 5.449}, "sites": [["Mg", "2a", 0.25, 0.25, 0.2452], ["Mg", "4e", 0.25, 0.055, 0.7166], ["Rh", "2b", 0.25, 0.75, 0.4912], ["Zn", "2b", 0.25, 0.75, 0.0349]], "relaxed_in": "r²SCAN", "before_relaxation": {"source": "a calculated one from the Alexandria database", "space_group": "Pmmn", "origin_choice": 2, "cell": {"a": 4.359, "b": 7.617, "c": 5.572}, "sites": [["Mg", "2a", 0.25, 0.25, 0.2457], ["Mg", "4e", 0.25, 0.0561, 0.7149], ["Rh", "2b", 0.25, 0.75, 0.4886], ["Zn", "2b", 0.25, 0.75, 0.0352]]}}, "values": {"formation_energy_eV_per_atom": -0.278, "energy_above_hull_meV_per_atom": 75, "cohesive_energy_eV_per_atom": 2.69, "band_gap_eV": 0.0, "states_at_fermi_level_per_eV_per_atom": 0.39, "unenhanced_sommerfeld_coefficient_mJ_per_K2_per_mol_of_atoms": 0.93, "density_g_per_cm3": 4.43, "volume_Å3_per_atom": 18.06, "magnetic_order": "none", "dimensions_of_bonding": 3, "is_polar": false, "nearest_neighbours_Å": {"Rh–Zn": 2.49, "Mg–Rh": 2.6}, "neighbours": {"Mg1": "2 Rh at 2.60 Å, 2 Zn at 2.65 Å and 8 Mg (2 at 2.97, 4 at 3.19 and 2 at 3.24 Å)", "Mg2": "3 Rh (1 at 2.64 and 2 at 2.86 Å), 3 Zn (1 at 2.91 and 2 at 2.96 Å) and 7 Mg at 2.97 to 3.31 Å", "Rh": "2 Zn at 2.49 and 2.96 Å and 8 Mg (2 at 2.60, 2 at 2.64 and 4 at 2.86 Å)", "Zn": "2 Rh at 2.49 and 2.96 Å and 8 Mg (2 at 2.65, 2 at 2.91 and 4 at 2.96 Å)"}, "lowest_mixture_of_other_formulas": [{"formula": "Mg2RhZn", "space_group": "Cmcm", "share_of_atoms": 0.52, "formation_energy_eV_per_atom": -0.423, "structure_is_from": "OQMD"}, {"formula": "Mg44Rh7", "space_group": "F-43m", "share_of_atoms": 0.34, "formation_energy_eV_per_atom": -0.228, "structure_is_from": "the Materials Project"}, {"formula": "Mg2RhZn3", "space_group": "R-3m", "share_of_atoms": 0.14, "formation_energy_eV_per_atom": -0.399, "structure_is_from": "Alexandria"}], "energy_above_that_mixture_meV_per_atom": 75}, "notes_on_the_results": {"notes": ["No lower state came from starting with parallel or opposed spins."]}, "run_times": {"relaxation_and_ground_state": ["The learned potential PET-MAD, first guess at the structure, which DFT may not use (10 atoms): 17 s on 4 vCPUs (AMD EPYC).", "r²SCAN single point, 8 runs (10 atoms): from 9 s (180 k-points, light settings) to 21 s (180 k-points, spin-polarised, light settings) on 4 vCPUs, summing to 1.9 min.", "r²SCAN single point, 4 runs (20 atoms, spin-polarised, light settings): from 8 s (96 k-points) to 13 s (90 k-points) on 16 vCPUs, summing to 42 s.", "r²SCAN relaxation (10 atoms, 224 k-points, 4 steps): 11 s on 16 vCPUs (AMD EPYC).", "r²SCAN single point with band energies (10 atoms, 252 k-points, bands at 238 k-points): 10 s on 16 vCPUs (AMD EPYC).", "Together these used 25 vCPU-minutes."]}}